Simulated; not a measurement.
{"formula": "MoO3", "space_group": "Pnma", "property": "the gap's shift by zero-point motion and by warming, and its slope", "method": {"name": "the gap with temperature, starting from the crystal as relaxed in r²SCAN+rVV10", "program": "VASP 6.6.1; our DFT code; the learned potential PET-OMAD", "settings": {"functional": "r2SCAN"}, "run_in": "r²SCAN", "in_general": "Second-order perturbation theory (Allen, Heine and Cardona, non-adiabatic) shifts the ground state's band edges by PBEsol's or r²SCAN's harmonic phonons, corrected for long polar waves. Thermal expansion comes from a learned potential, which relaxes the crystal itself, and its effect from the ground state's method. Anharmonicity, spin–orbit coupling and excitons are omitted. PBE's zero-point shifts mostly lie within 25% of measured ones (Miglio and others, 2020), and slopes are usually too gentle. A run that names no functional takes r²SCAN where the tool allows that for the crystal, and otherwise PBEsol. In our tests on 15 crystals, r²SCAN's zero-point shifts were 40% over measured ones at the median. PBEsol's shifts are ABINIT's or Quantum ESPRESSO 7.5's, with our own pseudopotentials. r²SCAN's are VASP's, from displaced supercells. Our scripts join the sums and work out α, the expansion, supercells' force constants and, outside ABINIT, the longest waves."}, "structure": {"cell": {"a": 13.766, "b": 3.677, "c": 3.907}, "sites": [["Mo", "4c", 0.105, 0.25, 0.0779], ["O", "4c", 0.0889, 0.25, 0.5205], ["O", "4c", 0.2256, 0.25, 0.0345], ["O", "4c", 0.4338, 0.25, 0.4999]], "relaxed_in": "r²SCAN+rVV10", "starting_structure": "a measured one from the Crystallography Open Database"}, "values": {"zero-point_shift_of_the_gap_with_r²SCAN's_phonons_in_meV": null, "shift_of_the_gap_at_300_K_from_the_static_crystal's_with_r²SCAN's_phonons_in_meV": null, "change_of_the_gap_with_temperature_near_300_K_with_r²SCAN's_phonons_in_meV/K": null, "change_of_the_gap_with_temperature_near_300_K_at_a_fixed_lattice_with_r²SCAN's_phonons_in_meV/K": null, "zero-point_shift_of_the_gap_at_a_fixed_lattice_with_r²SCAN's_phonons_in_meV": null, "shift_of_the_gap_at_300_K_at_a_fixed_lattice_with_r²SCAN's_phonons_in_meV": null, "band_gap_at_300_K_with_r²SCAN's_phonons_in_eV": null, "Fröhlich_coupling_α_of_the_more_strongly_coupled_carrier_with_r²SCAN's_phonons": null}, "notes_on_the_results": {"notes": ["The gap with temperature, by the non-adiabatic theory of Allen, Heine and Cardona in VASP, with r²SCAN's electrons and harmonic phonons in the ground state's own cell: not settled. In r²SCAN a phonon branch is imaginary or nearly so between the wave vectors that were calculated. Either the crystal is close to a distortion or the interpolation fails, and harmonic averages can't be trusted. What was calculated follows, but may be far off, and counts as no value. Relaxed again in this calculation, the atoms move by up to 0.01 Å. Between the ground state's band edges this calculation has a gap of 2.28 eV.", "At a fixed lattice, zero-point motion moves the valence edge (at the zone-boundary point k = (0, 0.5, 0.5)) by +212 meV and the conduction edge (at Γ) by −202, and so the gap by −414. At 300 K these are +309, −272 and −581 meV.", "For comparison, the long-range field of polar phonons alone would bind a hole by 197 meV (α = 2.4, with ⟨√m⟩² = 2.3 electron masses), and an electron by 156 meV (α = 1.9, with ⟨√m⟩² = 1.4 electron masses). That is Fröhlich's αħω, with ε∞ = 5.1, ε₀ = 15.2 and a mean polar phonon of 83 meV. The Born charges and ε∞ are by perturbation theory in our DFT code, with r²SCAN.", "The phonons' mean energy is 51 meV. The atoms' root mean square displacements along one axis at 0 and 300 K are, in pm: O 6.1 and 12.1; Mo 3.4 and 9.4.", "The thermal expansion is by the quasi-harmonic approximation to first order, in the learned potential PET-OMAD, on a structure that the potential relaxed and DFT didn't. Put on the ground state's own cell, it changes the volume by −0.30% at 0 K and +0.16% at 300 K, by which temperature it has changed a by +0.46%, b by +0.31% and c by −0.61%. In r²SCAN+rVV10 that moves the gap by −64 and −153 meV, with a slope of −0.357 meV/K near 300 K. That expansion may be far off, as the learned potential that gives it has no dispersion, which layers, chains and molecules need.", "At a fixed lattice, the gap changes by −0.804 meV/K near 300 K. With the expansion's −64 and −153 meV, its shifts at 0 and 300 K would be −478 and −734 meV, with a slope of −1.161 meV/K, but those totals count as no value. None of these shifts is settled.", "The phonons were calculated in one supercell, of 144 atoms and with one wave vector for its electrons, and interpolated to a mesh of 6×20×20, with a correction for longer polar waves. Halving that mesh moves the shifts at 0 and 300 K by 5 and 54 meV, and the slope by 0.19 meV/K, so they are rough. The sum's broadening, of 20 meV, makes the polar phonons' part of the slope a tenth or two too steep. Some phonons come out imaginary or next to zero from the interpolation, and the imaginary ones are left out.", "A second run, in a wider supercell, could outlast the 20 hours that a run is given here."]}, "run_times": {"this_calculation": ["Our DFT code, r²SCAN single point (16 atoms, 50 k-points): 5 s on 4 vCPUs (AMD EPYC).", "Our DFT code, r²SCAN DFPT permittivity and Born charges with their ground state (16 atoms, 50 k-points, 144-point k-mesh for the field's response in a reduced basis): 2.3 min on 16 vCPUs (AMD EPYC).", "The learned potential PET-OMAD, relaxation, and quasi-harmonic phonons in supercells (16-atom unit cell): 4.3 min on 4 vCPUs (AMD EPYC).", "Our DFT code, r²SCAN+rVV10 single point, 4 runs (16 atoms, 196 k-points): 12 to 16 s each on 4 vCPUs (AMD EPYC), summing to 60 s.", "Our DFT code, r²SCAN+rVV10 single point with band energies, 4 runs (16 atoms, 50 k-points, bands at 43 k-points): 4 to 9 s each on 16 vCPUs (AMD EPYC), summing to 28 s."]}}